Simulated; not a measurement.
{"material": "amorphous Hf₅₅Al₄₅ oxide", "nominal_atomic_percent": {"Al": 16.22, "Hf": 19.82, "O": 63.96}, "how_its_cells_were_made": "The learned potential PET-MAD-S 1.6 cooled 6 melts of about 99 atoms (starting temperature 3800 to 4300 K) at 84 to 95 K/ps, with its pressure corrected to DFT's, to 45% of their starting temperature, and then to 300 K in a few ps. VASP, in r²SCAN+rVV10 without spin, then relaxed each glass's atoms and volume at 0 K. Springs kept the hot anions from pairing. So fast a quench leaves more disorder than a real glass has, and the composition may really crystallise or unmix.", "cell": "Number 5 of 6. One cell's values scatter about the glass's.", "atoms_in_the_cell": {"Al": 16, "Hf": 19, "O": 62}, "structure": {"method": "A learned potential's quench, last relaxed in r²SCAN+rVV10 by our DFT code.", "cubic_cell_side_angstrom": 10.309, "positions_angstrom": {"Al": [[5.34, 7.8, 5.78], [9.2, 9.62, 3.46], [7.99, 3.01, 6.34], [1.94, 2.87, 2.13], [9.12, 4.69, 0.97], [8.28, 7.58, 5.05], [1.2, 0.92, 4.41], [0.19, 1.71, 8.87], [0.46, 3.53, 6.07], [6.99, 8.89, 0.49], [4.81, 1.73, 2.06], [4.4, 5.15, 7.4], [8.95, 1.33, 1.14], [5.94, 5.21, 10.13], [8.61, 3.84, 8.77], [3.74, 9.27, 3.19]], "Hf": [[1.7, 9.03, 7.91], [7.35, 6.86, 8.4], [6.83, 1.45, 9.29], [10.18, 7.96, 0.23], [5.98, 6.71, 3.03], [4.06, 7.92, 0.12], [4.99, 3.66, 4.4], [2.7, 6.67, 4.91], [1.59, 0.03, 1.45], [3.31, 2.01, 6.77], [6.3, 0.54, 4.48], [3.08, 5.33, 1.93], [1.48, 5.13, 9.36], [0.06, 6.0, 3.43], [4.98, 9.73, 7.85], [7.94, 3.47, 3.44], [3.69, 2.79, 9.86], [8.75, 10.14, 6.59], [10.3, 6.36, 6.78]], "O": [[1.62, 2.22, 5.58], [6.04, 7.95, 7.44], [4.05, 3.89, 6.24], [2.17, 3.81, 0.57], [7.17, 3.05, 7.95], [7.78, 9.34, 4.79], [3.93, 5.37, 3.91], [10.18, 9.29, 1.81], [9.34, 3.39, 4.98], [9.45, 7.87, 3.71], [9.15, 6.03, 5.19], [2.56, 6.47, 0.2], [2.0, 2.15, 8.56], [5.48, 9.48, 9.9], [7.67, 4.85, 10.18], [3.67, 3.04, 2.81], [3.54, 8.34, 8.5], [6.63, 6.96, 4.94], [0.05, 0.08, 7.88], [0.33, 1.21, 0.33], [4.45, 6.83, 1.81], [0.95, 1.62, 2.81], [1.3, 4.43, 2.73], [5.48, 2.07, 0.43], [10.22, 6.22, 1.09], [8.65, 5.44, 7.78], [1.17, 5.35, 5.16], [2.29, 10.04, 3.69], [6.18, 2.27, 3.22], [6.81, 3.83, 5.28], [8.8, 3.03, 1.64], [6.27, 4.75, 2.95], [8.76, 8.02, 6.82], [7.1, 0.04, 7.89], [10.08, 4.2, 9.8], [0.96, 4.7, 7.42], [4.14, 6.58, 6.39], [4.35, 7.95, 4.18], [3.06, 1.49, 1.07], [8.32, 8.07, 9.8], [1.92, 6.93, 3.08], [3.25, 9.09, 1.5], [4.59, 4.46, 0.57], [5.86, 5.35, 8.32], [3.0, 10.3, 7.03], [5.99, 7.01, 10.13], [7.7, 0.21, 0.43], [10.13, 10.3, 4.96], [1.44, 9.18, 9.97], [0.59, 7.08, 8.72], [4.71, 1.56, 8.32], [1.48, 7.78, 6.3], [9.68, 2.75, 7.38], [4.68, 1.7, 5.26], [5.02, 0.13, 2.88], [3.31, 4.49, 8.62], [8.45, 0.8, 2.87], [6.95, 8.14, 2.09], [8.68, 5.21, 2.67], [8.72, 2.1, 9.57], [5.32, 9.6, 5.81], [7.7, 1.37, 5.72]]}}, "density": {"method": "The volume that VASP's r²SCAN+rVV10 gave after the learned potential's quench.", "known_error": "It was 4% from the measured density (root mean square) in 45 oxide glasses and dense films.", "g_per_cm3": 7.3}, "thermal_conductivity": {"method": "Calculated by the harmonic theory of Allen and Feldman, in r²SCAN+rVV10 without spin, by our plane-wave PAW DFT code. That relaxed the cell's atoms again at its volume, to 0.003 eV/Å, and found its force constants by perturbation theory, at 500 eV and Γ. They were interpolated to 4×4×4 wavevectors, with the long-ranged forces of the Born charges. A mode's diffusivity sums its couplings to the others by the heat flux, and we gave that sum's delta function a Gaussian's standard deviation of 1.4 meV, which is four spacings of the lower half of the modes. The modes have Bose–Einstein statistics, and the structure is frozen at every temperature. Anharmonicity, the long free paths of sound waves, any electrons' heat and a film's interfaces are left out.", "known_error": "It usually reads low, and it failed its check on films. For about 55 bulk oxide glasses at room temperature, it gave a median 0.8 of the measured value, and 0.65 to 1.1 for eight in ten. About a quarter of those were measured as diffusivities, which we multiplied by our own heat capacities. For 19 oxide and nitride films the median was 0.8 too, but that range was 0.5 to 1.6, and it predicted the changes between one laboratory's films no better than assuming none. In–Zn and In–Ga–Zn oxides read 0.45 to 0.75, and no oxide of Hf or Zr could be checked. Other temperatures are nearly unchecked, and the cold values can be much lower still, as Si₃N₄'s was at 100 K.", "at_300_k_w_per_m_k": 0.9, "along_x_y_and_z_at_300_k_w_per_m_k": [0.879, 0.878, 0.943], "by_temperature_w_per_m_k": {"100 K": 0.374, "150 K": 0.555, "200 K": 0.703, "250 K": 0.816, "300 K": 0.9, "400 K": 1.01, "500 K": 1.07, "600 K": 1.11}}, "dielectric_response": {"method": "Perturbation theory in r²SCAN+rVV10 by our DFT code, on a shifted 2×2×2 mesh, with the ions' part from the harmonic modes at Γ. One soft mode can dominate that part in a cell.", "known_error": "These weren't themselves checked against measurements. In 356 oxide cells both constants were a median 2% above those of a method in VASP, whose static constant erred by about 25% against measured oxides. That one was 1.6 to 1.8 times too high for five of nine films with much La or Zr, and only 0.4 to 0.6 of the four highest measured constants, those of Nb₂O₅, SrTa₂O₆, LaLuO₃ and a bismuth borate.", "electronic_dielectric_constant": 3.85, "static_dielectric_constant": 15.6, "mean_born_charges_e": {"Al": 3.01, "Hf": 4.83, "O": -2.26}}, "run_times": ["r²SCAN+rVV10 relaxation, perturbation theory with a field and Allen–Feldman sums in our DFT code (97 atoms): 562 s on 16 vCPUs (AMD EPYC)."]}